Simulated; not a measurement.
{"material": "amorphous SiO₂/largely crystalline HfO₂ with an oxide layer of 75% Ge and 25% Ca", "family": "dipole layers between amorphous silica and largely crystalline hafnia", "design": {"dopant": "Ge", "codopant": "Ca", "share": 25}, "added_cations_1e14_per_cm2": {"Ca": 1.81, "Ge": 5.44}, "method": "Learned potentials made this structure. NEP89 quenched the two films, and PET-MAD relaxed them, and then, with every mass set to 25 u, melted the middle of the stack at 5000 K, held it at 3200 K for 4.5 ps, cooled it to 1400 K in 9 ps and then to 100 K, and relaxed it. r²SCAN at 500 eV (PAW, Γ point, dipole correction) then relaxed it for up to 12 steps, towards 0.12 eV/Å. Atoms tagged 0 stayed where the potentials put them, and those tagged 2 moved as one body. The undoped stacks' and crystalline oxides' values were calculated beforehand in the DFT code, with the same PAW files. A threshold shift is the vacuum step of a blank, which is the same stack with a layer of HfO₂, less this stack's.", "check_against_measurements": "This method missed its check: for six elements, differences between mean shifts were 0.32 V off, where 0.25 was allowed and predicting no change gives 0.44. That supports a large change's direction, and not its size. The other quantities are unchecked. No measured shift was compared for Ca. No measured shift was compared for Ge.", "limits": "There is no silicon channel, gate metal or fixed charge, and the layer was put at the interface by hand. The potentials have no explicit long-range electrostatics. PET-MAD's energies favour large dipoles more than r²SCAN's do, so it probably exaggerates differences between layers. The slab's free faces can set its gap. The melt's height is fixed by an assumed volume for each oxide, which the added thickness mostly repeats.", "note": "This is one small glass. Its step scatters from glass to glass by 0.6 to 1.2 V, depending on the layer, so only the mean of many is a prediction. A state's shares are as the DFT code divides it among the atoms, and another division would give other shares.", "zero_of_the_shifts": "The blank only adds HfO₂ to HfO₂, which should shift nothing, yet its vacuum step lies 0.26 ± 0.05 V from that of the stack with no layer, for an unknown cause. So the zero of these shifts is unsure by about that much, and those from the blank were mostly more negative than the measured ones. This layer's mean shift is negative from the blank and positive from the stack with no layer, so the calculation doesn't show which way it moves a threshold.", "threshold_shift_of_all_cells_V": {"mean": -0.26, "standard_error": 0.087, "cells": 128, "mean_from_the_stack_with_no_layer": 0.005}, "r2SCAN": {"vacuum_step_hafnia_less_silica_eV": -0.56, "slab_gap_eV": 3.899, "highest_filled_state_shares": {"O": 0.95, "Si": 0.0, "Hf": 0.04, "Ge": 0.0, "Ca": 0.0}, "lowest_empty_state_shares": {"O": 0.63, "Si": 0.08, "Hf": 0.07, "Ge": 0.21, "Ca": 0.02}, "threshold_shift_V": -1.01, "largest_force_left_eV_per_angstrom": 0.057, "dopants": {"Ca": {"effective_coordination_number": 4.69, "oxygen_bond_angstrom": 2.416, "share_of_its_oxygens_on_Si": 0.45, "share_of_its_oxygens_on_Hf": 0.73}, "Ge": {"effective_coordination_number": 3.99, "oxygen_bond_angstrom": 1.755, "share_of_its_oxygens_on_Si": 0.52, "share_of_its_oxygens_on_Hf": 0.38}}, "Si_O_Si_bridges": 41, "oxygens_on_one_Si": 14, "O_O_bonds": 0}, "structure_from_the_learned_potentials": {"cell_angstrom": [10.5, 10.5, 29.0], "elements": "O Si Si O O Si Si O O Si O O O O O O Si Si O O O O O Si O O O O O Si O O Si Si Si O O O O O Si O Si O O Si O Si O O O O O O Si Si Si O Si O Si O O O O O Si Si Si O O O O O O O Hf O O Hf Hf O Hf O Hf O O Hf O O O Hf O O Hf O Hf O O Hf O O O O Hf O O O Hf Hf O O O Hf O Hf O Hf O O O Hf O Hf O Hf O O O Hf O O Hf O O Hf O Hf O O O Hf O O O Ge O O Ge Ge Ca O O O O O O O Ca O O Ge Ge Ge O O", "tags": "0111011010010010000011001111000001011000110100110100011000110100110110001221211212112121121222211112112222122112222121112112211212111221221121221111111111111111111111", "positions_angstrom": [[3.617, 1.126, 7.422], [2.914, 4.004, 13.202], [9.515, 1.652, 11.982], [7.403, 0.62, 9.769], [2.63, 7.328, 5.595], [6.888, 6.622, 12.016], [3.543, 1.311, 11.506], [6.095, 4.151, 5.832], [7.83, 8.232, 15.541], [1.507, 3.139, 6.218], [9.418, 0.23, 6.049], [2.066, 8.501, 9.975], [2.141, 4.634, 5.979], [0.182, 6.115, 6.041], [6.146, 3.058, 10.238], [10.441, 2.784, 5.886], [6.279, 2.517, 6.022], [1.749, 6.162, 6.371], [7.219, 9.412, 6.901], [8.988, 1.961, 7.972], [2.722, 10.433, 11.872], [9.839, 1.284, 10.433], [2.459, 2.173, 5.321], [8.832, 9.543, 7.002], [6.592, 5.682, 13.309], [4.329, 8.535, 11.086], [0.049, 7.235, 10.878], [1.96, 7.97, 12.501], [9.32, 8.074, 6.605], [2.61, 7.685, 8.691], [4.846, 8.746, 6.362], [6.202, 2.205, 7.621], [6.778, 5.261, 6.823], [9.606, 9.767, 13.918], [9.443, 6.507, 6.977], [2.193, 4.542, 11.817], [5.584, 9.952, 15.016], [1.699, 2.822, 7.813], [9.465, 6.393, 8.608], [7.808, 2.2, 5.571], [0.433, 7.356, 12.457], [5.75, 6.434, 10.878], [3.26, 8.761, 6.138], [0.684, 8.017, 18.15], [5.09, 1.649, 5.306], [9.194, 1.832, 6.347], [3.019, 1.722, 10.008], [2.767, 8.866, 11.388], [9.324, 9.931, 8.5], [8.212, 6.282, 11.151], [3.969, 6.852, 9.004], [2.619, 8.9, 7.616], [6.53, 4.688, 8.322], [10.402, 2.922, 12.514], [5.324, 5.813, 14.357], [3.077, 2.262, 8.449], [6.088, 8.315, 7.268], [6.265, 6.781, 6.778], [9.522, 6.185, 10.198], [10.137, 4.682, 10.413], [3.602, 1.123, 5.791], [5.138, 0.938, 11.599], [8.343, 5.433, 6.478], [1.749, 6.509, 7.979], [10.171, 0.54, 12.989], [9.933, 8.361, 13.187], [5.746, 3.326, 8.699], [8.905, 0.85, 9.167], [5.054, 7.56, 9.988], [5.972, 8.356, 8.901], [3.092, 10.142, 5.288], [4.138, 3.494, 8.549], [6.93, 5.959, 20.121], [0.362, 7.794, 21.688], [0.411, 9.545, 23.643], [2.053, 2.994, 19.966], [1.777, 9.543, 22.168], [0.05, 9.876, 15.244], [7.716, 1.325, 15.824], [7.026, 2.536, 22.187], [2.712, 7.632, 19.181], [5.615, 0.791, 21.698], [0.16, 5.021, 15.756], [4.443, 1.976, 19.416], [9.618, 4.287, 23.279], [3.486, 4.048, 17.703], [8.47, 9.541, 23.708], [0.524, 4.334, 19.466], [10.169, 2.942, 15.595], [8.137, 4.286, 21.9], [8.912, 5.903, 16.262], [7.026, 6.037, 22.186], [3.213, 9.541, 23.703], [8.472, 6.04, 23.708], [1.777, 2.542, 22.166], [9.443, 9.438, 20.177], [5.967, 7.594, 19.473], [8.01, 0.91, 18.566], [9.422, 5.609, 19.646], [7.029, 9.538, 22.182], [5.851, 4.154, 18.465], [8.25, 7.744, 18.455], [5.656, 2.536, 23.659], [5.61, 4.286, 21.7], [1.776, 6.043, 22.168], [2.892, 7.793, 21.884], [1.521, 6.124, 20.035], [8.14, 7.788, 21.895], [9.616, 7.789, 23.278], [4.06, 4.012, 19.632], [6.624, 9.467, 20.104], [5.612, 7.782, 21.7], [8.47, 2.536, 23.712], [9.618, 0.79, 23.277], [5.657, 6.035, 23.659], [9.932, 7.628, 19.655], [0.36, 4.292, 21.687], [9.602, 0.821, 19.789], [9.559, 2.951, 19.778], [4.386, 8.78, 18.77], [0.413, 2.542, 23.644], [7.825, 4.212, 19.411], [0.185, 1.07, 18.15], [4.359, 4.29, 23.28], [5.655, 9.539, 23.649], [4.511, 8.687, 16.673], [2.017, 9.38, 20.042], [2.894, 0.791, 21.882], [0.729, 4.648, 17.543], [4.359, 7.789, 23.28], [4.22, 6.246, 19.663], [0.995, 6.821, 15.34], [6.116, 0.811, 19.436], [2.89, 4.295, 21.884], [0.412, 6.04, 23.645], [9.097, 2.057, 17.03], [0.365, 0.796, 21.686], [4.36, 0.789, 23.279], [2.992, 7.429, 17.148], [5.044, 2.319, 16.024], [8.143, 0.789, 21.892], [1.29, 8.462, 16.292], [3.214, 2.542, 23.695], [3.213, 6.044, 23.7], [0.125, 5.82, 13.032], [6.783, 8.793, 14.243], [6.064, 7.265, 17.387], [4.126, 5.01, 13.57], [7.811, 7.111, 16.875], [5.038, 3.87, 16.907], [1.162, 1.71, 14.523], [3.242, 2.403, 12.719], [8.025, 10.035, 13.84], [2.862, 9.775, 16.198], [7.915, 1.908, 12.164], [5.184, 7.425, 14.75], [6.961, 2.528, 20.182], [5.576, 0.04, 17.501], [2.489, 0.865, 18.957], [6.831, 8.14, 12.597], [1.866, 3.89, 14.416], [6.084, 0.889, 16.042], [0.458, 4.472, 11.921], [6.64, 1.582, 11.003], [5.618, 5.015, 15.732], [8.228, 3.679, 17.575]]}, "structure_after_r2SCAN": {"cell_angstrom": [10.5, 10.5, 29.0], "elements": "O Si Si O O Si Si O O Si O O O O O O Si Si O O O O O Si O O O O O Si O O Si Si Si O O O O O Si O Si O O Si O Si O O O O O O Si Si Si O Si O Si O O O O O Si Si Si O O O O O O O Hf O O Hf Hf O Hf O Hf O O Hf O O O Hf O O Hf O Hf O O Hf O O O O Hf O O O Hf Hf O O O Hf O Hf O Hf O O O Hf O Hf O Hf O O O Hf O O Hf O O Hf O Hf O O O Hf O O O Ge O O Ge Ge Ca O O O O O O O Ca O O Ge Ge Ge O O", "tags": "0111011010010010000011001111000001011000110100110100011000110100110110001221211212112121121222211112112222122112222121112112211212111221221121221111111111111111111111", "positions_angstrom": [[3.617, 1.126, 7.422], [3.037, 3.786, 12.996], [9.566, 1.5, 11.965], [7.415, 0.603, 9.71], [2.63, 7.328, 5.595], [7.023, 6.299, 11.8], [3.625, 1.125, 11.416], [6.095, 4.151, 5.832], [8.085, 7.837, 15.212], [1.507, 3.139, 6.218], [9.418, 0.23, 6.049], [2.122, 8.489, 9.997], [2.141, 4.634, 5.979], [0.182, 6.115, 6.041], [6.15, 3.014, 10.237], [10.441, 2.784, 5.886], [6.279, 2.517, 6.022], [1.749, 6.162, 6.371], [7.219, 9.412, 6.901], [8.988, 1.961, 7.972], [2.819, 10.271, 11.881], [9.871, 1.234, 10.393], [2.459, 2.173, 5.321], [8.832, 9.543, 7.002], [6.736, 5.314, 13.046], [4.423, 8.34, 11.144], [0.281, 6.916, 10.806], [2.11, 7.734, 12.488], [9.32, 8.074, 6.605], [2.61, 7.685, 8.691], [4.846, 8.746, 6.362], [6.202, 2.205, 7.621], [6.778, 5.261, 6.823], [9.773, 9.512, 13.731], [9.443, 6.507, 6.977], [2.312, 4.251, 11.593], [5.784, 9.562, 14.691], [1.699, 2.822, 7.813], [9.465, 6.393, 8.608], [7.808, 2.2, 5.571], [0.605, 7.067, 12.402], [5.884, 6.242, 10.65], [3.26, 8.761, 6.138], [0.978, 7.388, 17.902], [5.09, 1.649, 5.306], [9.194, 1.832, 6.347], [3.044, 1.613, 9.967], [2.868, 8.701, 11.415], [9.324, 9.931, 8.5], [8.38, 5.932, 11.038], [3.969, 6.852, 9.004], [2.619, 8.9, 7.616], [6.53, 4.688, 8.322], [10.452, 2.772, 12.454], [5.491, 5.454, 14.108], [3.077, 2.262, 8.449], [6.088, 8.315, 7.268], [6.265, 6.781, 6.778], [9.689, 5.952, 10.112], [10.308, 4.438, 10.185], [3.602, 1.123, 5.791], [5.212, 0.762, 11.464], [8.343, 5.433, 6.478], [1.749, 6.509, 7.979], [10.296, 0.344, 12.859], [10.057, 8.109, 12.978], [5.746, 3.326, 8.699], [8.917, 0.843, 9.15], [5.121, 7.462, 9.961], [5.972, 8.356, 8.901], [3.092, 10.142, 5.288], [4.138, 3.494, 8.549], [7.326, 5.324, 19.707], [0.785, 7.088, 21.268], [0.833, 8.839, 23.223], [2.417, 2.293, 19.545], [2.199, 8.838, 21.748], [0.254, 9.57, 15.027], [8.016, 0.84, 15.589], [7.448, 1.831, 21.767], [3.042, 7.002, 18.806], [6.037, 0.086, 21.278], [0.404, 4.611, 15.396], [4.87, 1.363, 19.125], [10.04, 3.582, 22.859], [3.762, 3.397, 17.389], [8.892, 8.835, 23.288], [0.948, 3.697, 19.018], [10.548, 2.438, 15.414], [8.559, 3.581, 21.48], [9.042, 5.345, 15.735], [7.448, 5.332, 21.766], [3.635, 8.836, 23.283], [8.894, 5.335, 23.288], [2.199, 1.837, 21.746], [9.76, 8.747, 19.868], [6.27, 6.922, 19.083], [8.439, 0.178, 18.22], [9.815, 4.894, 19.344], [7.451, 8.833, 21.762], [6.161, 3.56, 18.105], [8.606, 7.057, 18.022], [6.078, 1.831, 23.239], [6.032, 3.58, 21.28], [2.198, 5.338, 21.748], [3.314, 7.088, 21.464], [2.006, 5.375, 19.644], [8.563, 7.083, 21.475], [10.038, 7.084, 22.858], [4.405, 3.317, 19.318], [6.998, 8.779, 19.691], [6.034, 7.076, 21.28], [8.893, 1.831, 23.292], [10.04, 0.084, 22.857], [6.079, 5.329, 23.239], [10.165, 6.936, 19.306], [0.783, 3.586, 21.267], [10.091, 0.066, 19.37], [9.987, 2.245, 19.016], [4.708, 8.193, 18.417], [0.835, 1.837, 23.224], [8.185, 3.58, 18.99], [0.65, 0.224, 17.734], [4.781, 3.585, 22.861], [6.078, 8.833, 23.23], [4.764, 8.209, 16.345], [2.398, 8.749, 19.652], [3.316, 0.085, 21.462], [1.04, 4.334, 17.164], [4.781, 7.084, 22.861], [4.6, 5.657, 19.252], [1.092, 6.547, 15.085], [6.545, 0.14, 19.073], [3.312, 3.59, 21.464], [0.834, 5.335, 23.225], [9.457, 1.508, 16.793], [0.787, 0.091, 21.266], [4.783, 0.084, 22.859], [3.233, 6.97, 16.748], [5.33, 1.853, 15.608], [8.565, 0.083, 21.472], [1.482, 8.116, 16.112], [3.636, 1.836, 23.275], [3.636, 5.338, 23.28], [0.288, 5.512, 12.898], [7.022, 8.46, 13.968], [6.343, 6.754, 16.983], [4.251, 4.786, 13.284], [8.052, 6.577, 16.431], [5.311, 3.352, 16.571], [1.526, 1.3, 14.339], [3.362, 2.182, 12.64], [8.192, 9.743, 13.572], [3.102, 9.408, 16.08], [7.963, 1.772, 12.154], [5.366, 7.045, 14.499], [7.422, 1.866, 19.758], [5.852, -0.433, 17.168], [2.985, 0.162, 18.443], [6.998, 7.819, 12.346], [2.015, 3.68, 14.216], [6.37, 0.444, 15.722], [0.582, 4.213, 11.721], [6.687, 1.53, 10.973], [5.784, 4.556, 15.408], [8.474, 3.132, 17.136]]}, "run_times": ["melt and quench of 2 cells with the learned potential PET-MAD, 64 runs (166 atoms): 2,285 to 4,811 s each on 4 vCPUs (AMD EPYC, Intel Xeon).", "r²SCAN relaxation, 128 runs (166 atoms): 95 to 694 s each on 16 vCPUs (AMD EPYC, Intel Xeon).", "HSE06 single point, 4 runs (166 atoms): 393 to 558 s each on 16 vCPUs (AMD EPYC)."]}